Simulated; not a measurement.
{"formula": "Mg2Ni3Sn2", "space_group": "R3m", "property": "Mössbauer parameters", "of": {"nucleus": "119Sn"}, "method": {"name": "r²SCAN", "program": "dft", "known_error": "In our tests its isomer shifts missed 27 measured ones by 0.12 mm/s on average, and its splittings were typically a quarter off, and too large for tin(II)."}, "notes": ["The parameters are for atoms at rest. Velocities are for the γ ray of 23.87 keV. The splitting has the sign of eQVzz, for the excited level's tabulated quadrupole moment Q of −132 mb (Stone, IAEA, INDC(NDS)-0833, 2021). A site's number counts its element's sites in the structure's order.", "The isomer shift is against CaSnO₃ or SnO₂, from the density at the nucleus by a straight line that is fitted to the measured shifts of 27 sites. How well it ranks similar crystals hasn't been tested.", "Spin–orbit coupling is left out, which can move the gradients at and beside Sn. In our tests it moved some heavy elements' by next to nothing, and Bi's in Bi₂Se₃ by over half."], "structure": {"cell": {"a": 4.31, "c": 20.846}, "sites": [["Mg", "3a", 0, 0, 0], ["Mg", "3a", 0, 0, 0.4903], ["Ni", "3a", 0, 0, 0.125], ["Ni", "3a", 0, 0, 0.6166], ["Ni", "3a", 0, 0, 0.8712], ["Sn", "3a", 0, 0, 0.2485], ["Sn", "3a", 0, 0, 0.7438]], "relaxed_in": "r²SCAN", "starting_structure": "a calculated one from the Open Quantum Materials Database"}, "values": {"sites": {"Sn1": {"isomer_shift_mm_per_s": 1.46, "quadrupole_splitting_mm_per_s": -0.52, "Vzz_1e21_V_per_m2": 6.22, "asymmetry": 0, "Vzz_axis": "along c (towards a neighbouring Ni)"}, "Sn2": {"isomer_shift_mm_per_s": 1.62, "quadrupole_splitting_mm_per_s": 0.52, "Vzz_1e21_V_per_m2": -6.27, "asymmetry": 0, "Vzz_axis": "along c (towards a neighbouring Ni)"}}, "mean_isomer_shift_mm_per_s": 1.54}, "ground_state": {"method": "r²SCAN", "program": "dft", "energy_above_hull_meV_per_atom": 0, "magnetic_order": "none"}, "notes_on_the_results": {"notes": ["By Löwdin's projections, Sn1's valence shell holds 1.53 s and 3.54 p electrons, of which the p orbital along the axis of Vzz holds 1.13 electrons, and the two across it 1.21 each on average; Sn2's valence shell holds 1.60 s and 3.58 p electrons, of which the p orbital along the axis of Vzz holds 1.23 electrons, and the two across it 1.17 each on average. These counts move charge from anions to cations, so they compare only between sites with like neighbours, and to about 0.03 electron. In our tests an imbalance of under 0.2 electron followed the gradient poorly. In a few test crystals an s electron was worth about +3.6 mm/s of shift, and a p electron −0.4."]}, "run_times": {"this_property": ["r²SCAN single point with electric field gradients (7 atoms, 4,000 k-points): 26 s on 16 vCPUs (AMD EPYC).", "r²SCAN single point with electric field gradients (7 atoms, 1,728 k-points): 45 s on 4 vCPUs (AMD EPYC).", "r²SCAN single point (7 atoms, 864 k-points): 32 s on 4 vCPUs (AMD EPYC).", "Together these used 12 vCPU-minutes."]}}